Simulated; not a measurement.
{"formula": "C26H24Br2CoN4O8", "space_group": "P-1", "property": "electric field gradients and quadrupole couplings", "method": {"name": "r²SCAN+rVV10", "program": "dft", "known_error": "In our tests on 74 crystals, none a known magnet or with a U, 83 quadrupole couplings lay typically 10% from the measured ones, but small ones can be far off, and in four salts with nearly degenerate d orbitals Fe's Mössbauer splittings were mostly 1.6 to 3 times too large."}, "notes": ["The gradients are for atoms at rest. Vzz is the tensor's principal value of largest size. A coupling is the size of eQVzz/h, for the isotope's tabulated quadrupole moment Q (Stone, IAEA, INDC(NDS)-0833, 2021). A site's number counts its element's sites in the structure's order.", "The gradients are those of the magnetic state, whose order, uneven filling of the orbitals or slight distortion can give a site a gradient or an asymmetry that the structure's symmetry forbids. Where it makes a site's atoms differ, the largest is given. An NQR line leaves out the hyperfine field of that order, which would split it.", "Our tests had no ²H, and no ¹⁴N in a molecule. Where water or a CH₃, NH₃ or NH₄ group turns, a measured coupling is an average, and can be far smaller.", "The remaining notes are on the crystal's structure and ground state.", "Without a U, the gap in r²SCAN+rVV10 of a compound with moments on an open d shell can be several times too narrow.", "r²SCAN+rVV10 can choose the wrong magnetic order, or give one to a crystal that really has none."], "caution": "Some of these results are doubtful; see the notes after them.", "structure": {"cell": {"a": 7.638, "b": 9.8, "c": 9.72, "alpha": 76.62, "beta": 83.96, "gamma": 71.33}, "sites": [["N", "2i", 0.0023, 0.783, 0.0852], ["N", "2i", 0.3444, 0.5608, 0.854], ["H", "2i", 0.0174, 0.6101, 0.7498], ["H", "2i", 0.0531, 0.8132, 0.4928], ["H", "2i", 0.1389, 0.2687, 0.6429], ["H", "2i", 0.2526, 0.4648, 0.2847], ["H", "2i", 0.2533, 0.1741, 0.996], ["H", "2i", 0.2559, 0.7217, 0.1747], ["H", "2i", 0.2355, 0.8949, 0.8333], ["H", "2i", 0.2486, 0.6434, 0.7928], ["H", "2i", 0.3673, 0.8448, 0.9623], ["H", "2i", 0.4086, 0.0593, 0.2227], ["H", "2i", 0.441, 0.5909, 0.8949], ["H", "2i", 0.4015, 0.8536, 0.6445], ["Co", "1a", 0, 0, 0], ["C", "2i", 0.0138, 0.4994, 0.7969], ["C", "2i", 0.0427, 0.0869, 0.2655], ["C", "2i", 0.0899, 0.1774, 0.4748], ["C", "2i", 0.138, 0.5418, 0.223], ["C", "2i", 0.1411, 0.6837, 0.1621], ["C", "2i", 0.1435, 0.257, 0.9339], ["C", "2i", 0.1578, 0.3971, 0.8774], ["C", "2i", 0.1647, 0.1202, 0.355], ["C", "2i", 0.1958, 0.2244, 0.5502], ["C", "2i", 0.3239, 0.4296, 0.9123], ["C", "2i", 0.3488, 0.1069, 0.3134], ["C", "2i", 0.3761, 0.2159, 0.5025], ["C", "2i", 0.4555, 0.156, 0.3863], ["O", "2i", 0.1164, 0.0008, 0.1823], ["O", "2i", 0.1288, 0.8476, 0.7249], ["O", "2i", 0.2719, 0.9285, 0.9126], ["O", "2i", 0.4368, 0.3354, 0.9965], ["Br", "2i", 0.4817, 0.7095, 0.4021]], "relaxed_in": "r²SCAN+rVV10", "starting_structure": "a measured one from the Crystallography Open Database"}, "values": {"sites": {"N1": {"Vzz_1e21_V_per_m2": -7.5, "asymmetry": 0.23, "isotope": "14N", "quadrupole_coupling_size_MHz": 3.71, "highest_NQR_line_MHz": 2.99}, "N2": {"Vzz_1e21_V_per_m2": -5.69, "asymmetry": 0.36, "isotope": "14N", "quadrupole_coupling_size_MHz": 2.81, "highest_NQR_line_MHz": 2.37}, "H1": {"Vzz_1e21_V_per_m2": 2.81, "asymmetry": 0.06, "isotope": "2H", "quadrupole_coupling_size_MHz": 0.194, "highest_NQR_line_MHz": 0.149}, "H2": {"Vzz_1e21_V_per_m2": 2.82, "asymmetry": 0.04, "isotope": "2H", "quadrupole_coupling_size_MHz": 0.195, "highest_NQR_line_MHz": 0.148}, "H3": {"Vzz_1e21_V_per_m2": 2.95, "asymmetry": 0.07, "isotope": "2H", "quadrupole_coupling_size_MHz": 0.204, "highest_NQR_line_MHz": 0.156}, "H4": {"Vzz_1e21_V_per_m2": 2.85, "asymmetry": 0.06, "isotope": "2H", "quadrupole_coupling_size_MHz": 0.197, "highest_NQR_line_MHz": 0.151}, "H5": {"Vzz_1e21_V_per_m2": 2.8, "asymmetry": 0.05, "isotope": "2H", "quadrupole_coupling_size_MHz": 0.194, "highest_NQR_line_MHz": 0.148}, "H6": {"Vzz_1e21_V_per_m2": 2.79, "asymmetry": 0.08, "isotope": "2H", "quadrupole_coupling_size_MHz": 0.193, "highest_NQR_line_MHz": 0.149}, "H7": {"Vzz_1e21_V_per_m2": 2.65, "asymmetry": 0.16, "isotope": "2H", "quadrupole_coupling_size_MHz": 0.183, "highest_NQR_line_MHz": 0.145}, "H8": {"Vzz_1e21_V_per_m2": 3.25, "asymmetry": 0.17, "isotope": "2H", "quadrupole_coupling_size_MHz": 0.225, "highest_NQR_line_MHz": 0.178}, "H9": {"Vzz_1e21_V_per_m2": 3.85, "asymmetry": 0.09, "isotope": "2H", "quadrupole_coupling_size_MHz": 0.266, "highest_NQR_line_MHz": 0.205}, "H10": {"Vzz_1e21_V_per_m2": 2.85, "asymmetry": 0.04, "isotope": "2H", "quadrupole_coupling_size_MHz": 0.197, "highest_NQR_line_MHz": 0.15}, "H11": {"Vzz_1e21_V_per_m2": 3.03, "asymmetry": 0.19, "isotope": "2H", "quadrupole_coupling_size_MHz": 0.209, "highest_NQR_line_MHz": 0.167}, "H12": {"Vzz_1e21_V_per_m2": 2.77, "asymmetry": 0.07, "isotope": "2H", "quadrupole_coupling_size_MHz": 0.192, "highest_NQR_line_MHz": 0.147}, "Co": {"Vzz_1e21_V_per_m2": -12.4, "asymmetry": 0.94, "isotope": "59Co", "quadrupole_coupling_size_MHz": 126, "highest_NQR_line_MHz": 24.5}, "C1": {"Vzz_1e21_V_per_m2": 3.88, "asymmetry": 0.05}, "C2": {"Vzz_1e21_V_per_m2": 3.69, "asymmetry": 0.38}, "C3": {"Vzz_1e21_V_per_m2": 3.27, "asymmetry": 0.02}, "C4": {"Vzz_1e21_V_per_m2": 3.04, "asymmetry": 0.01}, "C5": {"Vzz_1e21_V_per_m2": 3.26, "asymmetry": 0.76}, "C6": {"Vzz_1e21_V_per_m2": 3.46, "asymmetry": 0.73}, "C7": {"Vzz_1e21_V_per_m2": 2.35, "asymmetry": 0.49}, "C8": {"Vzz_1e21_V_per_m2": 2.33, "asymmetry": 0.43}, "C9": {"Vzz_1e21_V_per_m2": 2.53, "asymmetry": 0.24}, "C10": {"Vzz_1e21_V_per_m2": 3.61, "asymmetry": 0.26}, "C11": {"Vzz_1e21_V_per_m2": 3.43, "asymmetry": 0.06}, "C12": {"Vzz_1e21_V_per_m2": -3.71, "asymmetry": 0.56}, "C13": {"Vzz_1e21_V_per_m2": 2.73, "asymmetry": 0.32}, "O1": {"Vzz_1e21_V_per_m2": -11.7, "asymmetry": 0.74, "isotope": "17O", "quadrupole_coupling_size_MHz": 7.26, "highest_NQR_line_MHz": 2.0}, "O2": {"Vzz_1e21_V_per_m2": -12.2, "asymmetry": 0.62, "isotope": "17O", "quadrupole_coupling_size_MHz": 7.54, "highest_NQR_line_MHz": 2.12}, "O3": {"Vzz_1e21_V_per_m2": -11.9, "asymmetry": 0.93, "isotope": "17O", "quadrupole_coupling_size_MHz": 7.36, "highest_NQR_line_MHz": 1.97}, "O4": {"Vzz_1e21_V_per_m2": -14.2, "asymmetry": 0.5, "isotope": "17O", "quadrupole_coupling_size_MHz": 8.78, "highest_NQR_line_MHz": 2.52}, "Br": {"Vzz_1e21_V_per_m2": 73.3, "asymmetry": 0.09, "Vzz_axis": "towards a neighbouring C", "isotope": "79Br", "quadrupole_coupling_size_MHz": 547, "highest_NQR_line_MHz": 274}}}, "ground_state": {"method": "r²SCAN+rVV10", "program": "dft", "energy_above_hull_meV_per_atom": 213, "magnetic_order": "ferromagnetic", "kind_of_order_is_decided_in_this_method": false}, "notes_on_the_results": {"notes": ["By Löwdin's projections, Br's p orbital along the axis of Vzz holds 1.21 electrons, and the two across it 1.94 each on average. These counts move charge from anions to cations, so they compare only between sites with like neighbours, and to about 0.03 electron. In our tests such counts followed large changes of a gradient, but not always those of about 10%.", "Where the asymmetry is near 1, Vzz's sign and axis say little.", "The remaining notes are on the crystal's structure and ground state.", "Its volume ends 6% smaller than in the measured structure from which it began. The calculation leaves out thermal and zero-point expansion.", "The magnetic order is undecided, since the lowest states are too close to rank with confidence. The spins lie 7.6 Å or more apart and hardly couple, so they would be paramagnetic at all but the lowest temperatures.", "With one of its ions in another spin state, the crystal lies about as low, and the real one may be in that state."]}, "run_times": {"this_property": ["r²SCAN+rVV10 single point with electric field gradients (65 atoms, 72 k-points, spin-polarised): 3.2 min on 16 vCPUs (Intel Xeon).", "r²SCAN+rVV10 single point (65 atoms, 72 k-points, spin-polarised): 4.4 min on 16 vCPUs (Intel Xeon).", "Together these used 2.0 vCPU-hours."]}}